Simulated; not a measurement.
{"formula": "NiGa2O4", "space_group": "Imma", "property": "Bader charges", "method": {"name": "r²SCAN+U (U = 2.4 eV on Ni), with Bader's analysis of the density", "program": "our DFT code", "known_error": "In our tests on over 100 crystals, our DFT code's and VASP's mean charges of an element differed by 0.01 e in the median, and by about 0.3 e at most, in perchlorates, where our DFT code's match a calculation with all the electrons."}, "notes": ["A Bader charge is not an oxidation state: in a salt it's usually smaller, and in an alloy it also counts how the atoms share the space.", "Our own script averages the atoms' charges, and gives any maximum of the density on a bond between two like atoms of a non-metal or metalloid to those atoms.", "The remaining notes are on the crystal's structure and ground state.", "In our tests on oxides of divalent Mn or Ni, the gap in r²SCAN with a U was mostly too narrow, by up to 1.8 eV.", "r²SCAN+U can choose the wrong magnetic order, or give one to a crystal that really has none.", "With a U, an order of the d orbitals can distort a crystal far more than it really does."], "caution": "The crystal's structure or ground state is in some doubt; see the notes after the results.", "values": {"mean_charges_e": {"Ni": 1.33, "Ga": 1.99, "O": -1.33}, "mean_basin_volumes_Å3": {"Ni": 11.0, "Ga": 6.9, "O": 11.9}}, "structure": {"cell": {"a": 5.865, "b": 6.04, "c": 8.178}, "sites": [["Ni", "4e", 0, 0.25, 0.6334], ["Ga", "4a", 0, 0, 0], ["Ga", "4c", 0.25, 0.25, 0.25], ["O", "8h", 0, 0.0306, 0.2413], ["O", "8i", 0.2259, 0.25, 0.0069]], "relaxed_in": "r²SCAN+U (U = 2.4 eV on Ni)", "starting_structure": "a calculated one from the Materials Project"}, "ground_state": {"method": "r²SCAN+U", "program": "our DFT code", "energy_above_hull_meV_per_atom": 97, "magnetic_order": "antiferromagnetic"}, "notes_on_the_results": {"notes": ["The remaining notes are on the crystal's structure and ground state.", "The crystal's relaxation began in space group I4_1/amd with 14 atoms in the primitive cell, and didn't keep that symmetry.", "The crystal lies 97 meV per atom above another structure of this formula, one from OQMD in space group P4_122."]}, "run_times": {"this_property": ["Our DFT code, r²SCAN+U single point with Bader charges (28 atoms, 150 k-points, spin-polarised): 47 s on 16 vCPUs (AMD EPYC)."]}}